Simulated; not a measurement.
{"molecule": "GeMe2I2", "what": "The cross section and rate for the ionisation of diiododimethylgermane by electrons, with its polarisability, in the gas", "formula": "C2H6GeI2", "ligands": {"Me": "methyl"}, "about": "Each species is calculated as one molecule in vacuum, in its lowest form found. Molecules are chosen to fill series, and some have never been made.", "series": ["The ions of MMe2I2, in the gas", "The ions of GeI2X2, in the gas", "The ions of GeMe2X2, in the gas", "The ions of GeMeₙI2, in the gas", "The ions of GeMe₄₋ₙIₙ, in the gas", "The ions of GeMe2Iₙ, in the gas"], "method": {"structure": "The lowest form found of the neutral, a singlet, from starts that the learned potential OrbMol-v2 proposed. It was relaxed in ωB97X-D3(BJ), in PySCF.", "cross_section": "The binary-encounter-Bethe (BEB) model of Kim and Rudd (Phys. Rev. A 50, 3954), a formula with no fitted constant, on the binding and kinetic energies of Hartree–Fock orbitals from PySCF 2.15.1. Those are in def2-TZVP. The level with the largest share (92%) of the orbital that ωB97X-D3(BJ)'s ion lacks is moved to ωB97M-V's vertical ionisation energy, as is any that lies above that, and the others keep Hartree–Fock's energies, which are often too deep. The rates depend strongly on those levels, so they're rougher than the peak. It's the total over all the ions that a collision gives, but leaves out excitation followed by autoionisation. Orbitals of like energies are listed together. Atoms beyond Ne have that basis uncontracted, and SBKJC core potentials, after Huo and Kim (Chem. Phys. Lett. 319, 576). Ionisation from those cores is left out.", "on_G₀W₀'s_levels": "The same sum, on ωB97X-D3(BJ)'s orbitals in that basis, with their binding energies from PySCF's G₀W₀ (density-fitted, by analytic continuation), and with no level moved. Each estimates a band of the photoelectron spectrum, without spin–orbit coupling, though beyond about 20 eV a real band often breaks up into satellites. Levels that DFT puts deeper than 40 eV only keep DFT's energies, and are marked so. A level's make-up is Löwdin's, in the free atoms' orbitals.", "dipole_and_polarisability": "ωB97M-V without its VV10 term, in PySCF, with all electrons in x2c-TZVPPall and diffuse functions. The polarisability is the electronic part alone, from the dipole in small static fields."}, "checks_against_measurements": ["On 13 measured peak cross sections of main-group molecules (etchants, CO2 and halides of Si, Ga, Ge and Sn), BEB on Hartree–Fock's levels is off by a mean of 1.54 Å² (20.6%), and it misses the limits that were set beforehand (20% in values, 50% in their differences, and 85% of those with the right sign). Its mean signed error is -9.8%, and its largest is 3.71 Å². Its differences between related molecules are 38% off, and 10 of the 11 that are clearly not zero have the right sign. On those 13, BEB on G₀W₀'s levels is off by 22.7%, and misses the limits too. On 7 more (alcohols, oxides of nitrogen and C2H2), which are too few to judge, the two are off by 12.5% and 20.6%, or 16.1% and 19.5% with a rough value for SiMe4.", "The rates, and the cross sections away from the peak, aren't checked.", "On 240 measured photoelectron bands up to 20 eV, of 50 small closed-shell molecules with no metal (matched in order), G₀W₀ is off by a mean of 0.24 eV (1.6%) and at most 1.0 eV, which passes the limit of 3% that was set beforehand. On 58 measured first bands of closed shells, many with heavy atoms, G₀W₀ is off by a mean of 0.15 eV (1.3%) and at most 0.5 eV, which passes the limit of 3% that was set beforehand. Radicals' aren't checked.", "On 16 measured polarisabilities (of hydrides, halides, three metallocenes and OsO4), ωB97M-V is off by a mean of 0.31 Å³ (3.6%), which passes the limit of 6% that was set beforehand, as do its trends. It had no case like this one, so this counts as unchecked."], "vertical_ionisation_energy_eV": {"ωB97M-V": 9.12, "PBE0-D3(BJ)": 8.84, "r²SCAN-D4": 8.74, "B2GP-PLYP-D3(BJ)": 8.98, "CCSD(T)": 9.11}, "Hartree–Fock_orbitals_[binding_eV,kinetic_eV,electrons]": [[9.8, 13.9, 2, "moved to the ionisation energy"], [10.1, 15.8, 2], [10.2, 13.7, 4], [11.7, 14.6, 2], [12.1, 17.0, 2], [12.7, 23.8, 2], [15.8, 25.9, 4], [16.1, 24.4, 4], [17.9, 16.7, 2], [24.0, 10.3, 2], [24.5, 13.6, 2], [26.0, 33.2, 2], [27.0, 25.9, 2], [305.9, 435.9, 4]], "BEB_cross_section_Å²": {"10 eV": 0.225, "12 eV": 1.81, "15 eV": 4.92, "20 eV": 9.62, "30 eV": 15.4, "50 eV": 19.1, "70 eV": 19.1, "100 eV": 17.7, "200 eV": 13.1, "500 eV": 7.31, "1000 eV": 4.34}, "its_peak": {"eV": 60, "Å²": 19.3}, "BEB_rate_coefficient_for_Maxwellian_electrons_m³_per_s": {"kT = 2 eV": {"value": 8.8e-16, "with_the_methods'_highest_and_lowest_ionisation_energies": [8.8e-16, 9.7e-16]}, "kT = 3 eV": {"value": 6.3e-15, "with_the_methods'_highest_and_lowest_ionisation_energies": [6.3e-15, 6.7e-15]}, "kT = 5 eV": {"value": 3.6e-14, "with_the_methods'_highest_and_lowest_ionisation_energies": [3.6e-14, 3.7e-14]}, "kT = 10 eV": {"value": 1.6e-13, "with_the_methods'_highest_and_lowest_ionisation_energies": [1.6e-13, 1.7e-13]}}, "on_G₀W₀'s_levels": {"G₀W₀_levels_[binding_eV,kinetic_eV,electrons,make-up]": [[9.4, 14.1, 2, "100% I 5p"], [9.7, 16.7, 2, "84% I 5p"], [9.8, 14.1, 4, "95% I 5p"], [11.2, 15.3, 2, "70% I 5p"], [11.5, 17.6, 2, "50% I 5p, 22% C 2p"], [11.9, 24.1, 2, "55% C 2p, 23% Ge 4p"], [14.7, 26.2, 4, "60% C 2p, 36% H 1s"], [15.1, 24.3, 4, "56% C 2p, 32% H 1s"], [16.5, 17.1, 2, "30% C 2p, 29% Ge 4s"], [20.7, 10.5, 2, "88% I 5s"], [21.4, 17.9, 2, "60% I 5s"], [22.8, 34.1, 2, "52% C 2s, 37% H 1s"], [23.4, 21.7, 2, "34% C 2s, 23% H 1s"], [279.9, 435.5, 4, "99% C 1s", "DFT's"]], "BEB_cross_section_Å²": {"10 eV": 0.268, "12 eV": 2.16, "15 eV": 5.55, "20 eV": 10.8, "30 eV": 17.1, "50 eV": 20.9, "70 eV": 20.8, "100 eV": 19.2, "200 eV": 14.2, "500 eV": 7.84, "1000 eV": 4.64}, "its_peak": {"eV": 58, "Å²": 21.1}, "BEB_rate_coefficient_for_Maxwellian_electrons_m³_per_s": {"kT = 2 eV": 1e-15, "kT = 3 eV": 7.2e-15, "kT = 5 eV": 4.1e-14, "kT = 10 eV": 1.8e-13}, "agreement": "Its first level, at 9.41 eV, is within 1% of ωB97M-V's vertical ionisation energy without its spin–orbit shift. Its peak is 9% above that on Hartree–Fock's levels, and its rate at kT = 3 eV is 14% above theirs."}, "in_ωB97M-V": {"dipole_moment_D": 2.66, "mean_polarisability_Å³": 19.0}, "atoms_in_ωB97X-D3(BJ)_Å": "Ge 0.000 0.000 0.000; C 0.883 -0.048 -1.724; H 0.180 -0.393 -2.484; H 1.239 0.952 -1.980; H 1.731 -0.731 -1.681; C -1.530 1.183 0.121; H -1.220 2.206 -0.101; H -1.942 1.143 1.129; H -2.292 0.867 -0.593; I 1.669 0.706 1.712; I -0.753 -2.311 0.555", "run_times": ["ωB97X-D3(BJ) relaxations of a neutral species, with its vibrations, and its single points in four functionals and with spin–orbit coupling, and its ions at that structure, its Hartree–Fock orbitals and its dipole in small fields, in PySCF (11 atoms): 843 s on 8 vCPUs (AMD EPYC).", "ωB97X-D3(BJ) single points of a neutral and its cation, with the neutral's Hartree–Fock orbitals and G0W0 levels, in PySCF (11 atoms): 120 s on 8 vCPUs (AMD EPYC)."]}